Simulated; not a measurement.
{"formula": "Ba2ZrS4", "space_group": "I4/mmm", "property": "relaxed structure and ground state", "method": {"name": "optB88-vdW", "program": "VASP 6.6.1", "in_general": "The crystal is relaxed with density functional theory in VASP, a plane-wave PAW code, using optB88-vdW, a nonlocal van der Waals functional, with spin. DFT starts from a learned potential's guess (PET-MAD or PET-OMat) where that lies near the starting structure, and from the starting structure too where the guess goes far. A few collinear magnetic orders are tried wherever a moment survives, and the relaxation keeps the starting symmetry unless such an order lowers it. All this is at 0 K, for perfectly ordered crystals, without zero-point energy, spin–orbit coupling or a Hubbard U. VASP gives the energies, forces and stresses, and our own optimiser moves the atoms and the cell, with the stress corrected for the finite cutoff."}, "structure": {"cell": {"a": 4.972, "c": 15.783}, "sites": [["Ba", "4e", 0, 0, 0.3582], ["Zr", "2a", 0, 0, 0], ["S", "4c", 0, 0.5, 0], ["S", "4e", 0, 0, 0.164]], "relaxed_in": "optB88-vdW", "starting_structure": "a calculated one from the Materials Project", "before_relaxation": {"space_group": "I4/mmm", "cell": {"a": 4.989, "c": 15.881}, "sites": [["Ba", "4e", 0, 0, 0.3582], ["Zr", "2a", 0, 0, 0], ["S", "4c", 0, 0.5, 0], ["S", "4e", 0, 0, 0.1627]]}}, "values": {"volume_Å3_per_atom": 27.87, "density_g_per_cm3": 4.21, "formation_energy_eV_per_atom": -2.11, "band_gap_eV": 0.64, "least_direct_gap_eV": 0.78, "magnetic_order": "none"}, "notes_on_the_results": {"notes": ["Relaxed Ba₂ZrS₄: space group I4/mmm, 7 atoms in the primitive cell, 27.87 Å³ per atom, 4.21 g/cm³", "Neighbours: Ba has 9 S (1 at 3.07, 4 at 3.34 and 4 at 3.53 Å). Zr has 6 S (4 at 2.49 and 2 at 2.59 Å) [ZrS₆ octahedron]. S1 has 2 Zr at 2.49 Å (180° apart) and 4 Ba at 3.34 Å. S2 has 1 Zr at 2.59 Å and 5 Ba (1 at 3.07 and 4 at 3.53 Å).", "Formation energy: −2.110 eV per atom, from bcc Ba (space group Im-3m), hcp Zr (space group P6_3/mmc) and orthorhombic S₈ (space group Fddd).", "Magnetism: no moments survive from a start with parallel spins.", "Band gap (optB88-vdW): 0.64 eV, indirect, from the zone-boundary point k = (0.5, 0.5, 0) to Γ. The least direct gap is 0.78 eV, at Γ. Here k is in the reciprocal axes of the conventional cell."]}, "run_times": {"this_calculation": ["VASP, optB88-vdW single point, 3 runs (7 atoms): from 38 s (32 k-points, spin-polarised, light settings) to 65 s (144 k-points) on 16 vCPUs (AMD EPYC), summing to 2.5 min.", "The learned potential PET-OMat, finite-difference Hessian to precondition DFT's relaxation (7 atoms): 7 s on 4 vCPUs (Intel Xeon).", "VASP, optB88-vdW relaxation (7 atoms, 75 k-points, 4 steps): 89 s on 16 vCPUs (AMD EPYC).", "VASP, optB88-vdW single point with band energies (7 atoms, 100 k-points, bands at 73 k-points): 67 s on 16 vCPUs (AMD EPYC).", "Together these used 82 vCPU-minutes."]}}